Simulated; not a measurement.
{"formula": "Gd3MoO7", "space_group": "P2_12_12_1", "property": "a calculation that gave no result", "of": {"calculation": "the dielectric response"}, "method": {"name": "the dielectric response, for the crystal as relaxed in r²SCAN+U (U = 2.7 eV on Mo)", "program": "dft"}, "notes": ["Perturbation theory here doesn't take r²SCAN+U with spin. So this calculation moves atoms for the vibrations and the Born charges, and takes the electronic permittivity from HSE06, or failing that from PBEsol. It also repeats the whole in PBEsol, for comparison.", "The remaining notes are on the crystal's structure and ground state.", "The gap in r²SCAN+U may be too narrow, but a U on Mo or W can also open a gap in a crystal that is really a metal.", "r²SCAN+U can choose the wrong magnetic order, or give one to a crystal that really has none."], "structure": {"cell": {"a": 7.489, "b": 7.473, "c": 10.569}, "sites": [["Gd", "4a", 0.038, 0.0134, 0.2443], ["Gd", "4a", 0.1987, 0.2535, 0.5173], ["Gd", "4a", 0.217, 0.2444, 0.9673], ["Mo", "4a", 0.004, 0.5, 0.7495], ["O", "4a", 0.0006, 0.7674, 0.3826], ["O", "4a", 0.038, 0.7483, 0.116], ["O", "4a", 0.0892, 0.2539, 0.7432], ["O", "4a", 0.1244, 0.5535, 0.6023], ["O", "4a", 0.1799, 0.9626, 0.6246], ["O", "4a", 0.1977, 0.5323, 0.8724], ["O", "4a", 0.2169, 0.961, 0.8725]], "relaxed_in": "r²SCAN+U (U = 2.7 eV on Mo)", "starting_structure": "a calculated one from the Materials Project"}, "ground_state": {"method": "r²SCAN+U", "program": "dft", "energy_above_hull_meV_per_atom": 0, "magnetic_order": "antiferromagnetic"}, "notes_on_the_results": {"notes": ["It was stopped before it finished."]}, "run_times": {"this_calculation": ["r²SCAN+U finite-difference Γ-point phonons with their ground state, unfinished (44 atoms, 36 k-points, spin-polarised): 5.0 h on 16 vCPUs (AMD EPYC)."]}}